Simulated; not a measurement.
{"formula": "TaMn2Fe5", "space_group": "I4/mmm", "property": "electric field gradients and quadrupole couplings", "method": {"name": "r²SCAN", "program": "dft", "known_error": "In our tests on 74 crystals, none a known magnet or with a U, 83 quadrupole couplings lay typically 10% from the measured ones, but small ones can be far off, and in four salts with nearly degenerate d orbitals Fe's Mössbauer splittings were mostly 1.6 to 3 times too large."}, "notes": ["The gradients are for atoms at rest. Vzz is the tensor's principal value of largest size. A coupling is the size of eQVzz/h, for the isotope's tabulated quadrupole moment Q (Stone, IAEA, INDC(NDS)-0833, 2021). A site's number counts its element's sites in the structure's order.", "Spin–orbit coupling is left out, which can move the gradients at and beside Ta. In our tests it moved some heavy elements' by next to nothing, and Bi's in Bi₂Se₃ by over half.", "The gradients are those of the magnetic state, whose order, uneven filling of the orbitals or slight distortion can give a site a gradient or an asymmetry that the structure's symmetry forbids. Where it makes a site's atoms differ, the largest is given. An NQR line leaves out the hyperfine field of that order, which would split it.", "The remaining notes are on the crystal's structure and ground state.", "r²SCAN puts the magnetic metals Cr, Fe and Co too low in energy beside many of their compounds, so one that has been made can seem unstable, most of all where that element is among its competing phases.", "r²SCAN can give a metal moments that are too large, or that the real one lacks, and can choose the wrong order."], "caution": "Some of these results are doubtful; see the notes after them.", "structure": {"cell": {"a": 3.551, "c": 16.446}, "sites": [["Ta", "2a", 0, 0, 0], ["Mn", "4e", 0, 0, 0.2532], ["Fe", "2b", 0, 0, 0.5], ["Fe", "8g", 0, 0.5, 0.1264]], "relaxed_in": "r²SCAN", "starting_structure": "a calculated one from the Alexandria database"}, "values": {"sites": {"Ta": {"Vzz_1e21_V_per_m2": -10.4, "asymmetry": 0.0, "isotope": "181Ta", "quadrupole_coupling_size_MHz": 800, "highest_NQR_line_MHz": 171}, "Mn": {"Vzz_1e21_V_per_m2": -1.81, "asymmetry": 0.0, "Vzz_axis": "along c", "isotope": "55Mn", "quadrupole_coupling_size_MHz": 14.4, "highest_NQR_line_MHz": 4.33}, "Fe1": {"Vzz_1e21_V_per_m2": -2.93, "asymmetry": 0.0}, "Fe2": {"Vzz_1e21_V_per_m2": -1.86, "asymmetry": 0.25}}}, "ground_state": {"method": "r²SCAN", "program": "dft", "energy_above_hull_meV_per_atom": 147, "magnetic_order": "antiferromagnetic"}, "notes_on_the_results": {"notes": ["By Löwdin's projections, Mn's d orbitals hold 5.64 electrons, and dxy + dx²−y² − (dxz + dyz)/2 − dz² is −0.01, with z along the axis of Vzz. These counts move charge from anions to cations, so they compare only between sites with like neighbours, and to about 0.03 electron. A positive imbalance makes Vzz more positive, but uneven p orbitals, which aren't counted, often outweigh it.", "At Ta, Fe1 and Fe2, a coarser mesh of k-points may change the gradient by up to a quarter, or by 0.04 × 10²¹ V/m² where it is small."]}, "run_times": {"this_property": ["r²SCAN single point with electric field gradients, 2 runs (16 atoms, spin-polarised): 39 s (392 k-points) and 64 s (900 k-points) on 16 vCPUs (AMD EPYC).", "r²SCAN single point (16 atoms, 392 k-points, spin-polarised): 50 s on 16 vCPUs (AMD EPYC).", "Together these used 41 vCPU-minutes."]}}